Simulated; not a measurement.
{"material": "amorphous Hf₇₄Si₁₉Al₇ oxide", "nominal_atomic_percent": {"Al": 2.36, "Hf": 24.96, "O": 66.27, "Si": 6.41}, "how_its_cells_were_made": "The learned potential PET-MAD-S 1.6 cooled 6 melts of about 100 atoms (starting temperature 4100 to 4500 K) at 89 to 98 K/ps, with its pressure corrected to DFT's, to 45% of their starting temperature, and then to 300 K in a few ps. VASP, in r²SCAN+rVV10 without spin, then relaxed each glass's atoms and volume at 0 K. Springs kept the hot anions from pairing. So fast a quench leaves more disorder than a real glass has, and the composition may really crystallise or unmix.", "cell": "Number 3 of 6. One cell's values scatter about the glass's.", "atoms_in_the_cell": {"Al": 2, "Hf": 25, "O": 67, "Si": 7}, "structure": {"method": "A learned potential's quench, last relaxed in r²SCAN+rVV10 by our DFT code.", "cubic_cell_side_angstrom": 10.846, "positions_angstrom": {"Al": [[4.5, 2.6, 0.04], [5.21, 10.49, 6.47]], "Hf": [[8.01, 2.35, 6.85], [8.56, 2.85, 2.95], [4.42, 5.42, 9.72], [7.55, 10.71, 8.86], [3.61, 7.8, 6.76], [9.82, 8.34, 10.57], [9.64, 0.08, 4.74], [6.62, 7.69, 8.99], [9.69, 5.6, 7.92], [8.67, 5.45, 0.67], [8.51, 8.14, 6.09], [2.24, 4.73, 6.59], [2.07, 1.73, 9.17], [9.72, 5.31, 4.71], [9.54, 2.71, 10.0], [0.91, 8.13, 4.87], [0.72, 6.69, 1.86], [1.57, 6.81, 9.18], [4.03, 9.58, 9.63], [4.65, 2.34, 7.3], [6.58, 5.44, 6.54], [6.66, 6.17, 3.15], [1.6, 3.85, 0.71], [2.28, 0.36, 4.97], [1.75, 9.93, 1.99]], "O": [[7.86, 6.56, 4.95], [8.75, 3.31, 0.96], [3.3, 5.97, 8.01], [0.99, 7.74, 0.13], [2.41, 5.41, 10.34], [6.42, 3.49, 7.2], [9.02, 0.35, 7.09], [2.09, 6.74, 5.87], [4.02, 3.69, 3.36], [1.25, 2.98, 2.47], [5.32, 2.14, 5.24], [0.58, 10.2, 3.89], [6.0, 5.75, 8.55], [8.02, 9.64, 4.54], [5.51, 1.3, 0.5], [2.79, 2.23, 0.17], [2.5, 9.2, 5.63], [5.28, 6.88, 6.17], [10.2, 9.14, 5.77], [0.81, 5.21, 7.94], [10.7, 6.77, 3.69], [6.77, 2.21, 2.58], [0.65, 0.48, 8.54], [10.15, 6.72, 6.18], [2.57, 8.42, 8.57], [6.63, 8.11, 3.03], [8.54, 4.93, 3.06], [8.38, 1.78, 4.96], [4.7, 3.36, 9.29], [6.23, 4.58, 4.56], [4.78, 9.23, 7.63], [9.58, 7.15, 1.37], [7.46, 9.08, 7.58], [10.42, 7.27, 8.91], [4.34, 4.28, 0.85], [1.08, 4.7, 4.88], [4.15, 4.19, 6.03], [2.91, 0.14, 3.13], [7.98, 1.85, 9.05], [7.93, 0.36, 0.89], [9.13, 9.94, 9.7], [9.02, 4.69, 9.59], [10.8, 5.0, 0.99], [6.12, 9.66, 9.82], [6.27, 0.83, 7.31], [0.34, 0.82, 5.95], [10.36, 1.28, 0.29], [8.06, 7.26, 10.24], [0.69, 3.15, 9.87], [7.95, 6.7, 7.54], [2.33, 5.36, 2.11], [10.02, 2.54, 7.71], [2.59, 2.92, 7.67], [6.83, 5.61, 1.25], [8.72, 4.41, 6.41], [4.75, 7.45, 9.98], [3.8, 0.7, 8.98], [2.84, 9.91, 0.34], [1.82, 8.16, 2.88], [5.5, 9.61, 5.02], [4.69, 6.18, 2.88], [10.43, 9.79, 1.29], [6.13, 10.57, 2.66], [3.74, 0.64, 6.37], [2.02, 2.38, 4.9], [10.22, 3.29, 4.16], [9.52, 0.94, 2.78]], "Si": [[4.95, 3.57, 4.68], [10.51, 1.0, 7.4], [6.54, 0.9, 1.65], [3.89, 4.94, 2.32], [6.51, 9.5, 3.79], [9.54, 0.31, 1.25], [1.02, 3.26, 4.03]]}}, "density": {"method": "The volume that VASP's r²SCAN+rVV10 gave after the learned potential's quench.", "known_error": "It was 4% from the measured density (root mean square) in 45 oxide glasses and dense films.", "g_per_cm3": 7.53}, "thermal_conductivity": {"method": "Calculated by the harmonic theory of Allen and Feldman, in r²SCAN+rVV10 without spin, by our plane-wave PAW DFT code. That relaxed the cell's atoms again at its volume, to 0.003 eV/Å, and found its force constants by perturbation theory, at 500 eV and Γ. They were interpolated to 4×4×4 wavevectors, with the long-ranged forces of the Born charges. A mode's diffusivity sums its couplings to the others by the heat flux, and we gave that sum's delta function a Gaussian's standard deviation of 1.2 meV, which is four spacings of the lower half of the modes. The modes have Bose–Einstein statistics, and the structure is frozen at every temperature. Anharmonicity, the long free paths of sound waves, any electrons' heat and a film's interfaces are left out.", "known_error": "It usually reads low, and it failed its check on films. For about 55 bulk oxide glasses at room temperature, it gave a median 0.8 of the measured value, and 0.65 to 1.1 for eight in ten. About a quarter of those were measured as diffusivities, which we multiplied by our own heat capacities. For 19 oxide and nitride films the median was 0.8 too, but that range was 0.5 to 1.6, and it predicted the changes between one laboratory's films no better than assuming none. In–Zn and In–Ga–Zn oxides read 0.45 to 0.75, and no oxide of Hf or Zr could be checked. Other temperatures are nearly unchecked, and the cold values can be much lower still, as Si₃N₄'s was at 100 K.", "at_300_k_w_per_m_k": 0.701, "along_x_y_and_z_at_300_k_w_per_m_k": [0.653, 0.707, 0.743], "by_temperature_w_per_m_k": {"100 K": 0.343, "150 K": 0.471, "200 K": 0.571, "250 K": 0.646, "300 K": 0.701, "400 K": 0.772, "500 K": 0.813, "600 K": 0.838}}, "dielectric_response": {"method": "Perturbation theory in r²SCAN+rVV10 by our DFT code, on a shifted 2×2×2 mesh, with the ions' part from the harmonic modes at Γ. One soft mode can dominate that part in a cell.", "known_error": "These weren't themselves checked against measurements. In 356 oxide cells both constants were a median 2% above those of a method in VASP, whose static constant erred by about 25% against measured oxides. That one was 1.6 to 1.8 times too high for five of nine films with much La or Zr, and only 0.4 to 0.6 of the four highest measured constants, those of Nb₂O₅, SrTa₂O₆, LaLuO₃ and a bismuth borate.", "electronic_dielectric_constant": 3.75, "static_dielectric_constant": 13.3, "mean_born_charges_e": {"Al": 2.94, "Hf": 4.82, "O": -2.25, "Si": 3.46}}, "run_times": ["r²SCAN+rVV10 relaxation, perturbation theory with a field and Allen–Feldman sums in our DFT code (101 atoms): 687 s on 16 vCPUs (AMD EPYC)."]}